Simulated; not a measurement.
{"title": "Solution and diffusion of S in amorphous Ru₅₀Ta₅₀", "host": "amorphous Ru₅₀Ta₅₀", "guest": "S", "method": "Plane-wave PAW DFT in VASP 6.6.1, as means over periodic cells of 100 to 120 atoms that learned potentials quenched. The learned potential PET-MAD-S 1.6 mapped the guest's sites and hops. r²SCAN chose among them, and relaxed the lowest site and the highest saddle. PBEsol and RPBE are single points on those structures, scaled to their own volumes of the host, and may themselves prefer others. The searches, relaxations and vibrations used 400 eV, the k-point (¼, ¼, ¼), Gaussian smearing of 0.15 eV and, for most elements, cheaper PAW files. The final single points used 500 eV, a shifted 2×2×2 mesh and smearing of 0.1 eV, extrapolated to none, with the files S_h, Ru_pv, Ta_pv. Atoms were moved without spin. r²SCAN's final run was repeated from starting moments for the glass alone, and for another structure if that or a rough test of its own gained over 0.01 eV. The lower counts, and the other methods have no spin. r²SCAN favours moments, so a few μB in a cell needn't mean that the real glass is magnetic. The potential's own forces on the glass alone were subtracted from it, and we added weak springs against the glass's rearrangements, which it puts too low. Sites and tops were ranked by DFT's single points, less the potential's estimate of their further relaxation, and it also chose the steps of DFT's relaxations. The highest saddle was converged on DFT's forces, has a negative curvature along its mode, and was relaxed to both sides. The energies of the other sites and tops are r²SCAN's single points at structures that the potential relaxed, and so are too high, and can lie over the converged saddle. The chain's neighbours and jumps are all the potential's, and its sample of places is spread evenly over the potential's ranking.", "lab_check": "This sort of case hasn't been checked against measurements. For H in metallic glasses, the same calculation mostly gave barriers that were too high, by 30 to 80%, and too low a D.", "known_errors": "Six cells with H, O or F were repeated in r²SCAN in four ways: on a 3×3×3 mesh, at 600 eV with more exact PAW files, relaxed on the final settings, and in a second program (our DFT code). The activation energy of diffusion moved by at most 0.08 eV or 6%, and the solution energy by at most 0.03 eV or 14% for H, and 0.11 eV or 3% for O and F. The search can err by more. A harder map, from another seed, changed neither energy in three cells with H. In six with O or F it left the solution energy alone, and changed the activation energy by −7 to +3%, or once by −13% through a fall of the glass's own. In three with Cl it moved the solution energy by −0.9 to +0.2 eV (up to 70%), and the activation energy by −8 to +39%. Relaxing four more sites in DFT gave a lower total energy in 2 of 12 cells with O or F, by 8 and 24% of the activation energy, perhaps through falls of the glass's own. No other guest had these tests. They came before a further search, with the guest in each host atom's place, which a cell names if it had it. Between the cells of one glass, the activation energy of diffusion has a standard deviation of about 15%. The solution energy's is 0.06 eV for H in alloys and 0.2 eV in nitrides and carbides (of a typical 0.4 eV), 0.2 to 0.3 eV for N, O and F (about 10%), 0.3 to 0.4 eV for B, C and Cl (35 to 50%), and 0.2, 0.45 and 0.7 eV for He, S and Ar (about 20%). Br's is 0.7 eV, as large as its typical value. A smaller difference between two hosts may be chance.", "the_host": {"cells": "3 periodic cells with no surface, chosen from four or five for a low energy and no strong Bragg peak, though so small a cell can be partly ordered or demixed. Learned potentials quenched them from the melt (NEP89, under 1 GPa, at about 9 K/ps; PET-MAD-S 1.6 at about 60 and 70 K/ps). The learned PET-MAD-S 1.6 annealed each briefly and kept whichever of 550 or more local disturbances, swaps of unlike atoms among them, lowered it, and r²SCAN relaxed it to about zero stress, in our DFT code, which also gave its density and modulus. Such a glass can still settle further, and a deposited film can be more porous, less pure or crystalline.", "atoms_in_a_cell": {"Ru": 50, "Ta": 50}, "density_g_cm3": 14.5, "rough_bulk_modulus_GPa": 250.0}, "definitions": "The guest is one added, neutral atom in a cell of fixed size. No atom is taken out, so a slow reaction with the film could end lower. Its solution energy is that of the lowest site found, over the glass and one atom's share of triplet S₂ gas, in the same method. The activation energy of permeation is that of the highest saddle on the lowest chain of hops found that repeats without end, in whichever direction is easiest, from the same zero, and can be negative. That of diffusion is the difference of the two. Both are for a dilute guest that has found the lowest site, with no pores, surfaces or other guests, and none of the three includes vibrations. A chain restores the glass once in each period, so any easier way that leaves it changed, as by trading places with its atoms, is missed. Sites at which the potential shows that the glass has had a fall of its own aren't used. Where DFT still finds that the glass's moves at the site or the saddle lower it without the guest, that energy counts from the lower glass. The guest's own damage can hide such a fall, and none is taken out of the total energies of the chain and the other places. Vibrations are the guest's own, harmonic, with the host held, and at the saddle the two highest count. All three can be real there, since the unstable mode also moves the host. A zero-point term is to be added to its energy. D can be off by several orders of magnitude, and by most when cold. It's the chain's mean squared jump times the quantum harmonic rate from the lowest site over the highest saddle, with no tunnelling, no other sites filled and no other saddles. Its mean over the cells is geometric. A partial volume comes from the rise in pressure and the host's rough bulk modulus, and so does the estimated change at a relaxed volume, which isn't included in any value. Neighbours are at most 15% farther than the nearest atom, or 28% once each distance is divided by the sum of the two covalent radii. atoms_near gives the x, y and z from the guest, in Å, of the atoms within 3.4 Å. Charges are Bader's.", "means_over_the_cells": {"solution_energy_eV": {"r²SCAN": -1.92, "PBEsol": -2.3, "RPBE": -1.5}, "activation_energy_of_permeation_eV": {"PBEsol": -0.01, "RPBE": 0.67}, "activation_energy_of_diffusion_eV": {"r²SCAN": 2.4, "PBEsol": 2.29, "RPBE": 2.17}, "zero-point_terms_eV": {"r²SCAN": {"solution_energy": 0.04, "activation_energy_of_permeation": 0.03, "activation_energy_of_diffusion": -0.01}}, "log10_of_D_in_m²_per_s": {"25 °C": {"r²SCAN": -47.4, "PBEsol": -45.6, "RPBE": -43.6, "spread": 3.8}, "100 °C": {"r²SCAN": -39.3, "PBEsol": -37.8, "RPBE": -36.2, "spread": 3.1}, "400 °C": {"r²SCAN": -24.8, "PBEsol": -24.0, "RPBE": -23.1, "spread": 1.7}}, "log10_of_the_ideal_gas's_pressure_in_bar_that_half_fills_the_lowest_site": {"25 °C": {"r²SCAN": -53.8, "PBEsol": -66.9, "RPBE": -39.8, "spread": 27.1}, "100 °C": {"r²SCAN": -41.0, "PBEsol": -51.4, "RPBE": -29.7, "spread": 21.7}, "400 °C": {"r²SCAN": -18.3, "PBEsol": -24.1, "RPBE": -12.1, "spread": 12.0}}}, "methods_agree_on_the_sign_of": {"solution_energy": true, "activation_energy_of_permeation": false}, "methods'_spread_as_a_%_of_the_activation_energy_of_diffusion": 9, "by_cell": {"cell 1": {"search": "On the potential, 220 starts, 100 shakes of the lower sites and 572 rough paths gave sites at 125 places over 1 Å apart, and 98 saddles. No saddles were found to join 18 of the paths that were refined, which count by their highest points. In its further search for the lowest site, 500 starts had the guest in a host atom's place, and that atom in a hole beside it.", "solution_energy_eV": {"r²SCAN": -2.03, "PBEsol": -2.36, "RPBE": -1.57}, "activation_energy_of_permeation_eV": {"PBEsol": -0.2, "RPBE": 0.55}, "activation_energy_of_diffusion_eV": {"r²SCAN": 2.39, "PBEsol": 2.16, "RPBE": 2.12}, "r²SCAN": {"lowest_site": {"neighbours_Å": "Ru 2.33, Ru 2.39, Ta 2.44, Ta 2.46, Ta 2.48, Ru 2.50, Ta 2.76, Ru 2.82", "charge_e": -1.12, "cell's_moment_μB": {"with_the_guest": 0.0, "glass_alone": 0.0}, "wavenumbers_per_cm": "261, 308, 382", "partial_volume_Å³": 12.1, "estimated_change_at_a_relaxed_volume_eV": -0.15, "host's_largest_move_Å": "Ta 1.03", "without_the_guest": "the glass relaxes back", "atoms_near": "Ru 1.54 1.75 -0.07; Ru -2.21 -0.69 0.60; Ta 0.46 -0.64 2.31; Ta -0.04 -1.13 -2.19; Ta -1.30 1.48 -1.51; Ru -0.02 -2.49 0.19; Ta 2.38 -1.39 0.08; Ru -1.42 2.22 1.02; Ru 2.60 -0.11 -2.07"}, "highest_saddle": {"neighbours_Å": "Ru 2.15, Ru 2.21, Ta 2.37, Ru 2.38, Ta 2.52, Ta 2.55, Ta 2.71", "charge_e": -1.04, "cell's_moment_μB": {"with_the_guest": 0.0, "glass_alone": 0.0}, "wavenumbers_per_cm": "287, 340, 502", "partial_volume_Å³": 16.7, "estimated_change_at_a_relaxed_volume_eV": -0.25, "host's_largest_move_Å": "Ru 0.81", "without_the_guest": "the glass relaxes back", "atoms_near": "Ru -0.37 -1.94 0.86; Ru 0.90 1.92 0.63; Ta 0.68 0.58 -2.19; Ru -1.73 1.26 -1.04; Ta -1.39 0.98 1.86; Ta 2.32 -1.05 0.04; Ta -1.74 -1.42 -1.51; Ru 0.77 -2.51 -1.75; Ru -3.21 -0.58 0.46"}, "total_energies_over_the_lowest_site's_on_the_searches'_settings_eV": {"an_even_sample_of_the_places": [["3 Ru, 4 Ta", 1.0], ["3 Ru, 5 Ta", 1.53], ["2 Ru, 5 Ta", 1.83], ["3 Ru, 3 Ta", 2.36], ["1 Ru, 5 Ta", 2.19], ["2 Ru, 5 Ta", 2.46], ["2 Ru, 4 Ta", 2.25], ["2 Ru, 4 Ta", 2.53], ["3 Ru, 3 Ta", 2.53], ["5 Ru, 3 Ta", 2.95]], "one_period_of_the_chain": [{"from": "3 Ru, 3 Ta", "site_eV": 2.64, "jump_Å": 2.4, "through": "3 Ru, 4 Ta", "converged_saddle_eV": 2.48}, {"from": "2 Ru, 6 Ta", "site_eV": 1.27, "jump_Å": 2.0, "through": "2 Ru, 5 Ta", "top_eV": 1.8}, {"from": "2 Ru, 5 Ta", "site_eV": 1.1, "jump_Å": 2.6, "through": "2 Ru, 4 Ta", "converged_saddle_eV": 2.45}, {"from": "3 Ru, 2 Ta", "site_eV": 2.53, "jump_Å": 1.8, "through": "3 Ru, 3 Ta", "rough_path's_top_eV": 2.57}, {"from": "3 Ru, 3 Ta", "site_eV": 0.96, "jump_Å": 1.4, "through": "3 Ru, 4 Ta", "top_eV": 1.62}, {"from": "3 Ru, 4 Ta", "site_eV": 1.43, "jump_Å": 0.9, "through": "3 Ru, 4 Ta", "top_eV": 1.67}, {"from": "1 Ru, 4 Ta", "site_eV": 1.49, "jump_Å": 1.9, "through": "3 Ru, 4 Ta", "rough_path's_top_eV": 2.15}, {"from": "3 Ru, 5 Ta", "site_eV": 2.04, "jump_Å": 0.6, "through": "3 Ru, 4 Ta", "top_eV": 2.51}, {"from": "3 Ru, 4 Ta", "site_eV": 2.49, "jump_Å": 1.4, "through": "3 Ru, 5 Ta", "top_eV": 2.5}, {"from": "2 Ru, 5 Ta", "site_eV": 2.17, "jump_Å": 1.4, "through": "2 Ru, 5 Ta", "top_eV": 2.27}, {"from": "2 Ru, 5 Ta", "site_eV": 2.08, "jump_Å": 1.9, "through": "2 Ru, 4 Ta", "top_eV": 2.73}, {"from": "2 Ru, 5 Ta", "site_eV": 2.28, "jump_Å": 0.3, "through": "2 Ru, 4 Ta", "top_eV": 2.19}, {"from": "2 Ru, 4 Ta", "site_eV": 2.17, "jump_Å": 0.8, "through": "3 Ru, 3 Ta", "top_eV": 2.64}]}}}, "cell 2": {"search": "On the potential, 220 starts, 100 shakes of the lower sites and 464 rough paths gave sites at 121 places over 1 Å apart, and 76 saddles. No saddles were found to join 11 of the paths that were refined, which count by their highest points. In its further search for the lowest site, 500 starts had the guest in a host atom's place, and that atom in a hole beside it.", "solution_energy_eV": {"r²SCAN": -1.66, "PBEsol": -2.11, "RPBE": -1.27}, "activation_energy_of_permeation_eV": {"PBEsol": 0.03, "RPBE": 0.69}, "activation_energy_of_diffusion_eV": {"r²SCAN": 2.15, "PBEsol": 2.14, "RPBE": 1.96}, "r²SCAN": {"lowest_site": {"neighbours_Å": "Ru 2.26, Ru 2.27, Ru 2.36, Ta 2.36, Ta 2.52, Ta 2.53, Ru 2.63", "charge_e": -1.02, "cell's_moment_μB": {"with_the_guest": 0.0, "glass_alone": 0.0}, "wavenumbers_per_cm": "257, 378, 433", "partial_volume_Å³": 11.8, "estimated_change_at_a_relaxed_volume_eV": -0.16, "host's_largest_move_Å": "Ta 0.53", "without_the_guest": "the glass relaxes back", "atoms_near": "Ru -1.72 1.02 -1.05; Ru 1.68 0.72 1.34; Ru 0.37 -0.63 -2.24; Ta 0.82 -2.17 0.46; Ta -1.99 -1.41 0.62; Ta 1.14 1.84 -1.31; Ru -0.57 2.26 1.22; Ru -0.38 -0.82 2.77; Ta 3.12 -0.29 -0.74"}, "highest_saddle": {"neighbours_Å": "Ru 2.30, Ta 2.32, Ta 2.34, Ta 2.41, Ru 2.64, Ta 2.66, Ta 2.89", "charge_e": -1.17, "cell's_moment_μB": {"with_the_guest": 0.0, "glass_alone": 0.0}, "wavenumbers_per_cm": "145, 350, 465", "partial_volume_Å³": 15.7, "estimated_change_at_a_relaxed_volume_eV": -0.24, "host's_largest_move_Å": "Ta 0.89", "without_the_guest": "the glass relaxes back", "atoms_near": "Ru 0.47 0.27 -2.23; Ta -0.97 2.06 -0.43; Ta 0.96 -0.74 2.00; Ta -0.19 -2.23 -0.90; Ru -2.19 -0.43 -1.41; Ta 2.53 -0.45 -0.69; Ru -1.11 0.90 2.43; Ta -2.41 -1.08 1.19"}, "total_energies_over_the_lowest_site's_on_the_searches'_settings_eV": {"an_even_sample_of_the_places": [["2 Ru, 5 Ta", 0.5], ["2 Ru, 4 Ta", 1.1], ["3 Ru, 4 Ta", 1.47], ["4 Ru, 2 Ta", 1.55], ["3 Ru, 3 Ta", 1.77], ["4 Ru, 3 Ta", 1.82], ["4 Ru, 3 Ta", 2.4], ["1 Ru, 5 Ta", 2.39], ["3 Ru, 3 Ta", 2.16], ["3 Ru, 2 Ta", 2.93]], "one_period_of_the_chain": [{"from": "2 Ru, 4 Ta", "site_eV": 1.48, "jump_Å": 1.5, "through": "2 Ru, 5 Ta", "converged_saddle_eV": 2.16}, {"from": "2 Ru, 5 Ta", "site_eV": 2.39, "jump_Å": 1.3, "saddle": "none in DFT"}, {"from": "3 Ru, 4 Ta", "site_eV": 1.49, "jump_Å": 1.8, "through": "2 Ru, 3 Ta", "top_eV": 2.28}, {"from": "2 Ru, 4 Ta", "site_eV": 2.0, "jump_Å": 1.2, "saddle": "none on the potential"}, {"from": "4 Ru, 2 Ta", "site_eV": 1.83, "jump_Å": 1.8, "through": "4 Ru, 2 Ta", "top_eV": 2.11}, {"from": "4 Ru, 3 Ta", "site_eV": 0.77, "jump_Å": 0.1, "through": "4 Ru, 3 Ta", "top_eV": 0.76}, {"from": "5 Ru, 3 Ta", "site_eV": 0.71, "jump_Å": 0.2, "saddle": "none on the potential"}, {"from": "5 Ru, 3 Ta", "site_eV": 0.92, "jump_Å": 1.1, "through": "4 Ru, 3 Ta", "top_eV": 1.48}, {"from": "4 Ru, 4 Ta", "site_eV": 0.78, "jump_Å": 1.7, "through": "3 Ru, 3 Ta", "top_eV": 1.26}, {"from": "3 Ru, 3 Ta", "site_eV": 0.99, "jump_Å": 2.2, "through": "3 Ru, 3 Ta", "top_eV": 1.72}, {"from": "3 Ru, 4 Ta", "site_eV": 1.46, "jump_Å": 2.6, "through": "2 Ru, 3 Ta", "top_eV": 2.25}, {"from": "3 Ru, 4 Ta", "site_eV": 1.68, "jump_Å": 1.1, "through": "2 Ru, 4 Ta", "top_eV": 1.8}, {"from": "2 Ru, 6 Ta", "site_eV": 1.27, "jump_Å": 1.4, "through": "2 Ru, 3 Ta", "top_eV": 2.11}, {"from": "2 Ru, 4 Ta", "site_eV": 2.01, "jump_Å": 2.1, "through": "2 Ru, 3 Ta", "top_eV": 2.49}, {"from": "3 Ru, 4 Ta", "site_eV": 1.47, "jump_Å": 0.0, "saddle": "none on the potential"}, {"from": "3 Ru, 4 Ta", "site_eV": 1.38, "jump_Å": 1.2, "through": "3 Ru, 4 Ta", "top_eV": 1.86}, {"from": "3 Ru, 4 Ta", "site_eV": 1.77, "jump_Å": 1.9, "through": "2 Ru, 3 Ta", "top_eV": 2.22}, {"from": "3 Ru, 5 Ta", "site_eV": 0.35, "jump_Å": 1.5, "through": "1 Ru, 4 Ta", "top_eV": 1.22}, {"from": "2 Ru, 4 Ta", "site_eV": 1.1, "jump_Å": 0.1, "through": "2 Ru, 4 Ta", "top_eV": 1.42}]}}}, "cell 3": {"search": "On the potential, 220 starts, 100 shakes of the lower sites and 420 rough paths gave sites at 109 places over 1 Å apart, and 69 saddles. No saddles were found to join 15 of the paths that were refined, which count by their highest points. In its further search for the lowest site, 500 starts had the guest in a host atom's place, and that atom in a hole beside it.", "solution_energy_eV": {"r²SCAN": -2.07, "PBEsol": -2.45, "RPBE": -1.67}, "activation_energy_of_permeation_eV": {"PBEsol": 0.13, "RPBE": 0.78}, "activation_energy_of_diffusion_eV": {"r²SCAN": 2.67, "PBEsol": 2.58, "RPBE": 2.45}, "r²SCAN": {"lowest_site": {"neighbours_Å": "Ta 2.38, Ru 2.39, Ta 2.40, Ta 2.54, Ta 2.57, Ru 2.58, Ta 2.74, Ta 2.85", "charge_e": -1.29, "cell's_moment_μB": {"with_the_guest": 0.0, "glass_alone": 0.0}, "wavenumbers_per_cm": "229, 300, 424", "partial_volume_Å³": 13.2, "estimated_change_at_a_relaxed_volume_eV": -0.18, "host's_largest_move_Å": "Ta 1.24", "without_the_guest": "the glass relaxes back", "atoms_near": "Ta 1.08 -0.16 2.12; Ru 0.58 0.80 -2.18; Ta -2.13 0.72 -0.83; Ta 2.08 -1.08 -0.97; Ta -0.56 -2.27 1.07; Ru -0.79 1.98 1.46; Ta -0.74 -1.83 -1.90; Ta 1.64 2.33 -0.09; Ru -0.56 3.09 -1.15"}, "highest_saddle": {"neighbours_Å": "Ru 2.25, Ta 2.30, Ta 2.35, Ta 2.37, Ru 2.38, Ta 2.71", "charge_e": -1.14, "cell's_moment_μB": {"with_the_guest": 0.0, "glass_alone": 0.0}, "wavenumbers_per_cm": "181, 399, 455", "partial_volume_Å³": 15.1, "estimated_change_at_a_relaxed_volume_eV": -0.22, "host's_largest_move_Å": "Ta 0.87", "without_the_guest": "the glass relaxes back", "atoms_near": "Ru -1.56 0.76 -1.44; Ta -1.59 -1.50 0.71; Ta 1.29 1.35 -1.43; Ta 1.87 -0.22 1.43; Ru -0.56 1.95 1.23; Ta 0.54 -2.51 -0.89; Ru 2.68 -0.66 -1.55; Ru 0.09 -0.83 -3.15"}, "total_energies_over_the_lowest_site's_on_the_searches'_settings_eV": {"an_even_sample_of_the_places": [["1 Ru, 5 Ta", 0.92], ["2 Ru, 4 Ta", 1.11], ["3 Ru, 5 Ta", 1.68], ["2 Ru, 5 Ta", 2.05], ["3 Ru, 3 Ta", 1.96], ["3 Ru, 4 Ta", 1.65], ["3 Ru, 5 Ta", 2.36], ["2 Ru, 5 Ta", 2.46], ["1 Ru, 5 Ta", 2.96], ["5 Ru, 2 Ta", 2.96]], "one_period_of_the_chain": [{"from": "3 Ru, 4 Ta", "site_eV": 2.17, "jump_Å": 1.7, "through": "2 Ru, 4 Ta", "converged_saddle_eV": 2.68}, {"from": "2 Ru, 4 Ta", "site_eV": 2.41, "jump_Å": 2.5, "through": "2 Ru, 4 Ta", "top_eV": 2.62}, {"from": "1 Ru, 5 Ta", "site_eV": 0.92, "jump_Å": 2.8, "through": "1 Ru, 4 Ta", "top_eV": 2.18}, {"from": "3 Ru, 4 Ta", "site_eV": 1.52, "jump_Å": 0.9, "through": "4 Ru, 3 Ta", "top_eV": 1.6}, {"from": "4 Ru, 3 Ta", "site_eV": 1.46, "jump_Å": 1.6, "through": "3 Ru, 3 Ta", "top_eV": 2.66}, {"from": "3 Ru, 3 Ta", "site_eV": 2.69, "jump_Å": 1.1, "through": "3 Ru, 4 Ta", "top_eV": 2.76}, {"from": "3 Ru, 4 Ta", "site_eV": 2.43, "jump_Å": 0.9, "through": "3 Ru, 4 Ta", "top_eV": 2.44}, {"from": "3 Ru, 3 Ta", "site_eV": 1.96, "jump_Å": 1.1, "saddle": "none on the potential"}, {"from": "2 Ru, 4 Ta", "site_eV": 1.55, "jump_Å": 1.1, "through": "1 Ru, 4 Ta", "rough_path's_top_eV": 1.51}, {"from": "2 Ru, 4 Ta", "site_eV": 1.04, "jump_Å": 3.0, "through": "2 Ru, 4 Ta", "top_eV": 2.02}, {"from": "2 Ru, 5 Ta", "site_eV": 1.21, "jump_Å": 2.1, "through": "2 Ru, 3 Ta", "top_eV": 2.22}, {"from": "2 Ru, 5 Ta", "site_eV": 2.25, "jump_Å": 1.6, "through": "2 Ru, 5 Ta", "rough_path's_top_eV": 2.27}, {"from": "2 Ru, 5 Ta", "site_eV": 1.06, "jump_Å": 0.2, "through": "2 Ru, 6 Ta", "top_eV": 0.98}, {"from": "2 Ru, 6 Ta", "site_eV": 0.33, "jump_Å": 1.9, "through": "1 Ru, 4 Ta", "top_eV": 1.27}, {"from": "2 Ru, 4 Ta", "site_eV": 1.32, "jump_Å": 1.2, "through": "3 Ru, 5 Ta", "top_eV": 1.39}, {"from": "2 Ru, 5 Ta", "site_eV": 0.95, "jump_Å": 0.4, "through": "2 Ru, 6 Ta", "top_eV": 1.18}, {"from": "2 Ru, 6 Ta", "site_eV": 1.24, "jump_Å": 0.8, "through": "2 Ru, 5 Ta", "top_eV": 1.2}, {"from": "2 Ru, 4 Ta", "site_eV": 1.13, "jump_Å": 2.3, "through": "2 Ru, 3 Ta", "top_eV": 2.09}, {"from": "3 Ru, 4 Ta", "site_eV": 1.82, "jump_Å": 1.4, "through": "2 Ru, 4 Ta", "top_eV": 2.6}]}}}}, "doubts": ["Some of these results are doubtful; see the notes after them."], "notes_on_the_results": {"doubts": ["In cell 1, a site of the chain moved over 1 Å from all its sites when DFT relaxed it, so the chain may not join there as it does on the potential.", "In cell 1, the motion across the highest saddle is chiefly that of the host's atoms, so the guest's own vibrations give a poor prefactor."]}, "run_times": ["r²SCAN relaxation of the glass alone, in VASP, 3 runs (100 atoms): 565 to 875 s each on 16 vCPUs (AMD EPYC, Intel Xeon).", "a map of the guest's sites and hops on the learned potential PET-MAD-S 1.6, 3 runs (101 atoms): 2,623 to 3,988 s each on 32 vCPUs (AMD EPYC, Intel Xeon).", "r²SCAN single points, relaxations and vibrations at the guest's sites, in VASP, 5 runs (101 atoms): 672 to 3,071 s each on 32 vCPUs (AMD EPYC, Intel Xeon).", "final r²SCAN single point without spin, in VASP, 10 runs (100 to 101 atoms): 915 to 2,187 s each on 32 vCPUs (AMD EPYC, Intel Xeon).", "final r²SCAN single point with spin, in VASP, 3 runs (100 atoms): 2,612 to 4,327 s each on 32 vCPUs (AMD EPYC, Intel Xeon).", "r²SCAN single points with and without spin, in VASP, 7 runs (101 atoms): 663 to 948 s each on 16 vCPUs (AMD EPYC, Intel Xeon).", "final PBEsol single point without spin, in VASP, 10 runs (100 to 101 atoms): 549 to 836 s each on 32 vCPUs (AMD EPYC, Intel Xeon).", "final RPBE single point without spin, in VASP, 10 runs (100 to 101 atoms): 575 to 981 s each on 32 vCPUs (AMD EPYC, Intel Xeon).", "r²SCAN relaxation of the glass with its guest taken out, in VASP, 8 runs (100 atoms): 755 to 1,642 s each on 16 vCPUs (AMD EPYC, Intel Xeon).", "r²SCAN single points, saddles and vibrations along the guest's chains of hops, in VASP, 3 runs (101 atoms): 11,910 to 13,872 s each on 32 vCPUs (AMD EPYC, Intel Xeon).", "the guest in the host's atoms' places, on the learned potential PET-MAD-S 1.6, 3 runs (101 atoms): 577 to 1,321 s each on 32 vCPUs (AMD EPYC).", "r²SCAN single points of the guest's gas or crystal, in VASP (2 atoms): 491 s on 16 vCPUs (AMD EPYC).", "PBEsol single points of the guest's gas or crystal, in VASP (2 atoms): 411 s on 16 vCPUs (AMD EPYC).", "RPBE single points of the guest's gas or crystal, in VASP (2 atoms): 429 s on 16 vCPUs (AMD EPYC)."]}